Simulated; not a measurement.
{"formula": "Gd3InO6", "space_group": "Cmc2_1", "property": "altermagnetism and spin splitting", "method": {"name": "r²SCAN", "program": "dft", "known_error": "Its classing of a given order agreed with a second analysis for all 137 antiferromagnets in our tests, and r²SCAN overstated the largest splitting by 40% in the one metal that we set against photoemission (Yang et al., arXiv:2405.12575)."}, "notes": ["These values belong to the calculated collinear order, which may well not be the real one, and another order would have others.", "A mean splitting is over a k-mesh with points where symmetry allows no splitting, which in our tests made it typically 5% too low, and can hide most of a small one.", "The remaining notes are on the crystal's structure and ground state.", "The gap in r²SCAN is typically 20 to 30% too narrow, by our tests.", "r²SCAN can choose the wrong magnetic order, or give one to a crystal that really has none."], "caution": "Some of these results are doubtful; see the notes after them.", "values": {"is_altermagnet": true, "largest_spin_moment_within_a_sphere_μB": 6.87, "wave_type": "d", "mean_splitting_in_the_top_1_eV_of_filled_states_eV": 0.015, "mean_splitting_in_the_bottom_1_eV_of_empty_states_eV": 0.004, "largest_splitting_in_those_filled_states_eV": 0.079, "is_clearly_below_other_sorts_of_order": false, "best_other_order_less_best_altermagnet_meV_per_magnetic_atom": 0.1}, "structure": {"cell": {"a": 9.037, "b": 11.318, "c": 5.633}, "sites": [["Gd", "4a", 0, 0.1014, 0], ["Gd", "8b", 0.1957, 0.3939, 0.0521], ["In", "4a", 0, 0.3166, 0.5689], ["O", "4a", 0, 0.2807, 0.2169], ["O", "4a", 0, 0.4734, 0.7641], ["O", "8b", 0.1604, 0.0176, 0.2757], ["O", "8b", 0.1635, 0.2347, 0.7705]], "relaxed_in": "r²SCAN", "starting_structure": "a calculated one from the Alexandria database"}, "ground_state": {"method": "r²SCAN", "program": "dft", "energy_above_hull_meV_per_atom": 45, "magnetic_order": "antiferromagnetic", "kind_of_order_is_decided_in_this_method": false}, "notes_on_the_results": {"notes": ["In the calculated order, spins are parallel out to 3.54 Å, and opposed in all of the Gd1–Gd2 pairs at 3.63 Å and in all of the Gd1–Gd1 pairs at 3.63 Å. An element's sites are numbered as they come in the structure. The real crystal's pattern can be another.", "It is an altermagnet, of d-wave type. No translation or inversion takes one spin's atoms to the other's, but a twofold screw rotation does. So the two spins' bands are split, with a sign that changes across two surfaces through Γ. Of the orders that were searched, the best that isn't an altermagnet lies within 0.5 meV per Gd of it, which is too close to rank. An order that alternates from cell to cell is no altermagnet. For each of the 5 distinct ways to double the cell, the one that is most like this order was also run, with no atom moved from this order's own relaxed structure. The lowest of those, which alternates across the (001) planes, lies within 0.5 meV per Gd of it, which is too close to rank. The energy that is given for the best other order counts the lowest of the doubled cells too.", "The splittings leave out spin–orbit coupling, and are between each band and the same band of the other spin at its k-point. The largest splitting found in the top 1 eV of the filled states is 0.079 eV, between −0.38 and −0.30 eV from the valence top, at a point near k = (0.13, 0.17, 0.12). Bands are paired in order of energy, which understates a splitting where they cross. Here k is in the reciprocal axes of the conventional cell.", "The remaining notes are on the crystal's structure and ground state.", "Another structure of this formula, one from the Materials Project in space group R-3, lies 37 meV per atom below the crystal.", "The magnetic order is undecided, since the lowest states are too close to rank with confidence.", "The gap depends on the order: in r²SCAN and on the same k-points, another state, with a net moment of 7.0 μB per formula unit, has a gap that is 0.07 eV wider."]}, "run_times": {"this_property": ["r²SCAN single point, 6 runs (spin-polarised): from 20 s (20 atoms, 64 k-points) to 61 s (40 atoms, 32 k-points) on 16 vCPUs (AMD EPYC), summing to 3.9 min."]}}